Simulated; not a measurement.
{"material": "amorphous Si₅₆Al₂₄B₂₀ oxynitride with 49% N", "family": "silicate glasses and oxynitrides", "design": {"base": "Si", "second": "Al", "second_percent": 24, "third": "B", "third_percent": 20, "fourth": null, "fourth_percent": 0, "nitrogen": 49}, "nominal_atomic_percent": {"Al": 9.88, "B": 8.23, "N": 28.83, "O": 30.01, "Si": 23.05}, "method": "One cell of this glass, which learned potentials quenched from the melt and DFT then relaxed. One cell's values scatter about the glass's. Springs kept the hot anions from pairing. So fast a quench leaves more disorder than a real glass has, and the composition may really crystallise or unmix. VASP then calculated the cells in r²SCAN+rVV10 at one k-point, without spin. A learned potential proposes how the ions follow a strain or a field, and directions in which it slides are pinned. That can leave one cell's modulus a fifth too high. The moduli are Voigt's averages, an upper bound. Neighbours are counted within 1.32 times the cation's usual distance to its three nearest anions, and their means are over the cations. The mean bond length averages each kind of bond's median. The formation energy is from the elements' crystals and molecules, with no correction. The electrons' responses are plain r²SCAN's. The spectrum is of independent electrons on a finer mesh, with the empty bands raised by HSE06's shift. Tauc's line is fitted where α is 30,000 to 200,000 per cm, and no gap is given where it ends well below the cells' lowest transitions. The index is at 633 nm, from ε∞ in a finite field, with that spectrum's dispersion.", "check_against_measurements": {"summary": "Against measurements on dense films and bulk glasses of oxides and oxynitrides, this method's mean error, and its root-mean-square error in a change, were: density 1% low and 5% (45 cases); Young's modulus 18% low and 21% (29 cases); index 1% high and 3% (34 cases); dielectric constant κ 3% low and 37% (76 cases); Tauc gap 13% low and 23% (31 cases, and 1 with no value). Over amorphous materials of all sorts, they were 1% high and 2% for 50 bond lengths, and 1% high and 13% for 53 coordination numbers. No formation energy or thermal conductivity was compared.", "properties": {"density": {"bar": "met", "least_change_taken_as_resolved": "12%"}, "Young's modulus": {"bar": "missed, with an error in a change of 21% (23% among films), against a bar of 11% and 64% for predicting no change", "least_change_taken_as_resolved": "26%"}, "refractive index": {"bar": "missed, with an error in a change of 4.1% among films, against a bar of 3.5% and 19% for predicting no change", "least_change_taken_as_resolved": "7%"}, "dielectric constant κ": {"bar": "missed, with an error in a change of 37% (45% among films), against a bar of 15% and 90% for predicting no change", "least_change_taken_as_resolved": "45%"}, "Tauc gap": {"bar": "missed, with an error in a change of 23%, against a bar of 9% and 39% for predicting no change", "least_change_taken_as_resolved": "26%"}, "mean bond length": {"bar": "missed, with an error in a change of 2.7% among films, against a bar of 2% and 22% for predicting no change", "least_change_taken_as_resolved": "4%"}, "mean coordination number": {"bar": "missed, with an error in a change of 13% (15% among films), against a bar of 10% and 69% for predicting no change", "least_change_taken_as_resolved": "17%"}}}, "caution": "Some of these results are doubtful; see the notes after them.", "atoms_in_the_cell": {"Al": 10, "B": 9, "N": 29, "O": 31, "Si": 23}, "density_g_per_cm3": 2.426, "youngs_modulus_gpa": 116.024, "mean_coordination": 3.738, "mean_bond_length_angstrom": 1.679, "formation_energy_ev_per_atom": -1.9, "static_dielectric_constant": 5.64, "refractive_index": 1.712, "tauc_gap_ev": 4.183, "bulk_modulus_gpa": 70.006, "shear_modulus_gpa": 47.404, "electronic_dielectric_constant": 2.864, "hse06_gap_between_levels_at_gamma_ev": 3.668, "failures": [], "structure_from_the_learned_potential": {"cubic_cell_side_angstrom": 10.962, "positions_angstrom": {"Al": [[6.289, 7.668, 9.043], [0.862, 2.259, 4.632], [0.242, 8.23, 4.624], [8.657, 2.823, 4.739], [0.947, 10.43, 3.312], [9.318, 0.712, 6.323], [4.604, 7.6, 6.901], [2.631, 8.125, 9.097], [5.37, 0.634, 2.494], [7.459, 7.438, 3.925]], "B": [[3.666, 6.262, 9.834], [1.035, 5.27, 4.268], [5.181, 6.002, 2.653], [9.744, 6.47, 3.937], [4.888, 9.651, 4.746], [7.458, 9.708, 2.3], [1.057, 2.555, 10.415], [7.341, 5.372, 10.87], [8.125, 4.141, 2.066]], "N": [[2.284, 6.542, 9.974], [3.792, 0.621, 1.634], [5.922, 10.399, 5.445], [6.492, 9.04, 10.306], [10.539, 2.202, 10.111], [0.148, 6.421, 4.095], [4.49, 8.689, 1.496], [0.096, 10.566, 10.942], [8.349, 0.26, 10.137], [10.416, 9.339, 3.39], [1.302, 1.272, 3.107], [1.603, 3.803, 9.88], [8.674, 1.942, 7.889], [2.834, 7.855, 7.325], [6.779, 10.811, 1.648], [8.057, 10.471, 7.287], [1.843, 1.578, 0.142], [0.729, 4.107, 5.078], [4.228, 5.537, 1.914], [9.036, 4.296, 8.608], [4.283, 8.51, 5.325], [6.809, 5.959, 9.809], [6.324, 3.648, 8.144], [2.159, 9.492, 10.216], [4.489, 7.505, 9.729], [4.172, 4.977, 9.39], [1.913, 9.588, 2.023], [8.479, 9.221, 1.333], [7.852, 4.738, 0.943]], "O": [[5.92, 8.735, 7.629], [9.054, 7.077, 2.847], [2.427, 4.312, 7.352], [7.155, 9.051, 3.425], [1.668, 9.195, 4.842], [1.553, 0.803, 8.644], [1.785, 1.694, 5.997], [10.294, 8.221, 6.113], [5.366, 1.911, 6.383], [8.456, 3.554, 3.134], [1.409, 5.234, 1.159], [8.739, 6.364, 4.963], [5.685, 6.314, 7.565], [10.918, 8.058, 0.946], [10.854, 0.032, 6.83], [8.106, 3.912, 5.985], [3.883, 2.485, 8.591], [6.164, 1.027, 8.721], [7.778, 1.353, 5.275], [2.643, 10.421, 6.816], [7.582, 8.185, 5.828], [2.854, 3.216, 2.026], [0.165, 3.01, 7.546], [10.65, 5.873, 9.958], [4.411, 10.237, 3.58], [6.205, 6.362, 3.369], [5.736, 1.71, 3.785], [0.119, 5.594, 7.332], [2.221, 5.293, 3.602], [8.871, 6.84, 7.849], [10.085, 1.855, 5.033]], "Si": [[5.342, 2.224, 7.961], [9.969, 2.86, 8.635], [9.798, 8.499, 2.078], [9.923, 0.669, 10.535], [1.193, 5.4, 10.515], [2.775, 8.994, 6.061], [6.867, 9.551, 6.564], [9.95, 5.723, 8.489], [7.732, 0.602, 8.537], [2.984, 3.846, 8.814], [7.487, 10.094, 0.238], [2.43, 1.653, 1.814], [1.074, 9.211, 0.619], [1.425, 0.522, 7.015], [2.712, 4.832, 2.128], [8.982, 7.405, 6.322], [3.561, 9.92, 2.07], [1.621, 0.165, 10.119], [7.915, 3.555, 7.528], [5.01, 8.549, 0.015], [0.906, 4.255, 6.752], [5.721, 5.12, 8.707], [6.153, 1.116, 5.204]]}}, "structure_relaxed_by_dft": {"cubic_cell_side_angstrom": 10.945, "positions_angstrom": {"Al": [[6.287, 7.644, 9.023], [0.882, 2.252, 4.621], [0.244, 8.218, 4.614], [8.671, 2.823, 4.743], [0.956, 10.41, 3.311], [9.322, 0.701, 6.316], [4.606, 7.573, 6.87], [2.631, 8.107, 9.069], [5.374, 0.658, 2.478], [7.428, 7.43, 3.939]], "B": [[3.656, 6.249, 9.832], [1.021, 5.26, 4.267], [5.137, 6.029, 2.651], [9.714, 6.438, 3.935], [4.899, 9.642, 4.722], [7.454, 9.7, 2.307], [1.053, 2.559, 10.409], [7.29, 5.334, 10.856], [8.098, 4.123, 2.074]], "N": [[2.275, 6.535, 9.96], [3.801, 0.631, 1.615], [5.924, 10.394, 5.436], [6.475, 9.021, 10.286], [10.521, 2.196, 10.121], [0.139, 6.414, 4.081], [4.487, 8.683, 1.484], [0.104, 10.534, 10.903], [8.333, 0.232, 10.114], [10.409, 9.324, 3.375], [1.329, 1.267, 3.103], [1.584, 3.807, 9.883], [8.664, 1.928, 7.887], [2.832, 7.837, 7.295], [6.78, 10.803, 1.644], [8.07, 10.428, 7.28], [1.857, 1.578, 0.13], [0.71, 4.098, 5.074], [4.203, 5.572, 1.878], [9.009, 4.29, 8.617], [4.296, 8.5, 5.304], [6.793, 5.942, 9.779], [6.305, 3.625, 8.13], [2.17, 9.476, 10.188], [4.478, 7.494, 9.704], [4.158, 4.96, 9.392], [1.919, 9.575, 2.013], [8.467, 9.191, 1.328], [7.742, 4.675, 0.953]], "O": [[5.906, 8.716, 7.613], [9.027, 7.063, 2.852], [2.403, 4.317, 7.36], [7.159, 9.047, 3.438], [1.67, 9.192, 4.828], [1.573, 0.798, 8.623], [1.806, 1.719, 6.0], [10.265, 8.208, 6.095], [5.332, 1.917, 6.355], [8.495, 3.591, 3.156], [1.391, 5.248, 1.168], [8.715, 6.337, 4.966], [5.667, 6.285, 7.537], [10.912, 8.034, 0.94], [10.866, 0.02, 6.805], [8.118, 3.907, 5.99], [3.865, 2.473, 8.578], [6.144, 0.997, 8.676], [7.779, 1.362, 5.298], [2.685, 10.42, 6.781], [7.558, 8.161, 5.811], [2.848, 3.234, 2.007], [0.155, 3.002, 7.552], [10.618, 5.892, 9.948], [4.417, 10.24, 3.563], [6.159, 6.375, 3.384], [5.762, 1.726, 3.765], [0.09, 5.584, 7.317], [2.218, 5.281, 3.61], [8.842, 6.845, 7.853], [10.09, 1.835, 5.024]], "Si": [[5.321, 2.211, 7.938], [9.947, 2.856, 8.651], [9.786, 8.475, 2.073], [9.901, 0.657, 10.529], [1.173, 5.411, 10.507], [2.791, 8.98, 6.037], [6.859, 9.54, 6.556], [9.913, 5.714, 8.486], [7.722, 0.582, 8.519], [2.968, 3.839, 8.817], [7.477, 10.069, 0.24], [2.443, 1.663, 1.799], [1.085, 9.191, 0.61], [1.453, 0.525, 6.998], [2.706, 4.849, 2.127], [8.957, 7.384, 6.316], [3.563, 9.916, 2.06], [1.63, 0.165, 10.101], [7.903, 3.544, 7.53], [4.994, 8.535, 0.002], [0.886, 4.242, 6.745], [5.701, 5.101, 8.694], [6.151, 1.127, 5.193]]}}, "notes_on_the_results": {"known_limit": "Over the 6 cells of amorphous Si₅₆Al₂₄B₂₀ oxynitride with 49% N, 9 of the 49 B atoms have only two neighbours. The learned potential's fast quench often leaves such atoms, so boron's coordination here, and the properties that depend on it, needn't be a real glass's."}, "run_times": ["melt and quench on the learned potential PET-MAD-S 1.6, 6 runs (97 to 102 atoms): 2,800 to 5,956 s each on 4 vCPUs (AMD EPYC, Intel Xeon).", "r²SCAN+rVV10 relaxation in VASP, 6 runs (97 to 102 atoms): 196 to 438 s each on 16 vCPUs (AMD EPYC, Intel Xeon).", "r²SCAN response to a field in VASP, 4 runs (97 to 102 atoms): 472 to 1,230 s each on 16 vCPUs (AMD EPYC, Intel Xeon).", "r²SCAN+rVV10 force constants in VASP, 4 runs (97 to 102 atoms): 424 to 657 s each on 16 vCPUs (AMD EPYC).", "r²SCAN+rVV10 elastic constants in VASP, 6 runs (97 to 102 atoms): 547 to 957 s each on 16 vCPUs (AMD EPYC, Intel Xeon).", "HSE06 levels in VASP, 4 runs (97 to 102 atoms): 112 to 125 s each on 16 vCPUs (AMD EPYC).", "r²SCAN optical spectrum in VASP, 4 runs (97 to 102 atoms): 329 to 767 s each on 16 vCPUs (AMD EPYC, Intel Xeon)."]}